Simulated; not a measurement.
{"formula": "AuGeS", "space_group": "Amm2", "property": "optical response and colour of a metal", "method": {"name": "r²SCAN", "program": "dft", "known_error": "In our tests on 21 metals, its reflectance near 633 nm missed the measured one by 4 percentage points in the median, but by 19 to 28 in copper, TiN and AuAl₂, and in an earlier test by 38 in VN."}, "notes": ["The spectrum is that of independent particles, without local fields or spin–orbit coupling. The free electrons' damping isn't calculated, but taken as 0.1 eV. The transitions between bands are smeared by 0.1 eV, and their lifetimes, which would smooth peaks and dips, are left out.", "A reflectance is a flat surface's at normal incidence, and the colour is that of its mirror reflection in daylight. They and ε are means over polarisations. The film is free-standing and has that mean ε, and the sunlight is AM1.5G. The sphere is far smaller than the wavelength, and a value for a range is a mean over photon energy. The dip is the lowest clear local minimum from 390 to 750 nm, and its place is only rough.", "r²SCAN puts the filled d bands of Au too high, so any transitions from them begin too low, in a true metal by some tenths of an eV.", "The lowest plasmon is taken as the first energy at which ε₁ rises through zero with an ε₂ under 2, or under 5 if that zero is sharp. The strongest peak of energy loss can lie far higher."], "values": {"unscreened_plasma_energy_of_free_electrons_eV": 4.97, "least_unscreened_plasma_energy_over_polarisations_eV": 3.32, "polarisation_of_plasmon_and_onset": "along a", "lowest_plasmon_eV": 1.93, "interband_onset_eV": 0.55, "width_of_clear_window_above_plasmon_eV": 0.0, "reflectance_percent": {"450 nm": 39, "550 nm": 33, "633 nm": 24, "650 nm": 26}, "permittivity_at_633_nm": {"ε1": 5.5, "ε2": 3.5}, "dip_in_reflectance": {"wavelength_nm": 620, "reflectance_percent": 23}, "interband_ε2": {"0.5 eV": 0.28, "0.75 eV": 2.5, "1 eV": 4.0, "1.25 eV": 4.2, "1.5 eV": 3.9, "2 eV": 3.2, "3 eV": 9.1, "5 eV": 7.6}, "colour_CIELAB": {"L*": 63, "a*": -8, "b*": -10, "C*": 13}, "sunlight_absorbed_by_an_opaque_piece_percent": 56, "daylight_through_a_10_nm_film_percent": 51, "width_of_hyperbolic_range_eV": 0.54, "absorption_of_a_small_sphere_in_water_um2_per_um3": {"400 to 700 nm": 13, "700 to 1350 nm": 12}, "mean_interband_ε2_from_800_to_2500_nm": 3.2}, "structure": {"cell": {"a": 3.918, "b": 3.377, "c": 9.887}, "sites": [["Au", "2a", 0, 0, 0], ["Ge", "2b", 0.5, 0, 0.1534], ["S", "2b", 0.5, 0, 0.8153]], "relaxed_in": "r²SCAN", "starting_structure": "a calculated one from the Alexandria database"}, "ground_state": {"method": "r²SCAN", "program": "dft", "energy_above_hull_meV_per_atom": 92, "magnetic_order": "none"}, "notes_on_the_results": {"notes": ["The free electrons' plasma energy is 4.97 eV (6.0 along a, 3.3 along b and 5.2 along c). The plasmon is given for light polarised along a, where the crystal conducts best. With the transitions between bands, the lowest plasmon lies at 1.93 eV, where that polarisation's ε₁ rises through zero and ε₂, with the free electrons' part, is 3.1. With such a loss a zero counts only if its width is under a fifth of its energy, and this one's width is 0.27 eV, which depends on the assumed damping. By axis, the lowest plasmons are: 1.93 eV along a, none under 8 eV (a zero at 1.00 eV is too damped) along b and none under 8 eV (a zero at 1.37 eV is too damped) along c.", "Up to 8 eV, the mean ε₂ of the transitions between bands has local peaks of 4.2 at 1.2 eV, 11 at 2.6 eV and 13 at 3.4 eV. For light polarised along a, the ε₂ of the transitions between bands first reaches 1 at 0.55 eV. It is over 1 at the plasmon, so no clear window, in which it would stay under 1, opens there.", "At 633 nm, depending on the polarisation, it reflects 20% along a, 24% along b and 28% along c, a contrast of 8 points.", "Between 0.5 and 5 eV, a small sphere of it in water absorbs with its most prominent peak at 1.80 eV, where its cross-section for each volume is 20 μm² per μm³ and ε is −2.7 + 3.8i for the polarisation that absorbs most. By 5 eV that cross-section has risen further, to 52. The sphere's plasmon needs ε₁ near −3.5 and a small ε₂.", "From 1.16 eV to 1.70 eV the crystal is hyperbolic: ε₁ is negative for one polarisation and positive for another, and in both larger in size than ε₂. The loss matters least at 1.30 eV, where ε is −13 + 8.0i along a, 4.1 + 2.6i along b and −1.5 + 5.2i along c. Its lower end is set by the positive ε₁, and just beyond it ε is 2.5 + 2.5i along b. Its upper end is set by the negative ε₁, and just beyond it ε is −4.3 + 4.4i along a."]}, "run_times": {"this_property": ["r²SCAN single point with independent-particle optics (3 atoms, 864 k-points, 432-point k-mesh for the optics, 40 bands, k·p interpolation between the k-points): 48 s on 4 vCPUs (Intel Xeon)."]}}